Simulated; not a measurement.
{"formula": "C8H20Br4N2Pb", "space_group": "P2_1/c", "property": "relaxed structure and formation energy", "method": {"name": "r²SCAN+rVV10", "program": "dft", "known_error": "On molecular and organic crystals with hydrogen in our tests, none with a Hubbard U, it put 14 formation energies 0.1 eV per atom below their measured enthalpies, and made volumes 5% too small, on average. Its competing phases and elements may have used any of our builds. Put on one zero, their energies agreed within 0.13 meV per atom in nine of ten, but about one magnetic run in fifty ended in another state."}, "notes": ["The values with spin–orbit coupling rest on a further run, with no atom moved. All the others leave it out.", "The hull is built from a list of measured and predicted phases of these elements, in the same method. Most of those were relaxed by a learned potential and then loosely by DFT, which in a few left the potential's cell as it was.", "Without spin–orbit coupling, which lowers free atoms of Tl, Pb, Bi and Po, the cohesive energy is too high.", "The formation energy leaves out zero-point energy, which matters with so much hydrogen, and in our tests those of compounds rich in N–H bonds lay 0.06 to 0.19 eV per atom below their measured enthalpies.", "An organic compound can lie far above the hull and still keep, since its bonds change only over high barriers.", "The groups are judged by their atoms' distances, and leave out bonds to metals.", "A label such as H1 counts that element's sites, in the structure's order.", "The formation energy is relative to N₂ molecules, H₂ molecules, fcc Pb, graphite and solid Br₂.", "Our list of phases has no other structure of this formula, so none was compared.", "Without spin–orbit coupling, the gap in r²SCAN+rVV10 of a halide of Tl or Pb is typically about 10% too narrow.", "With spin–orbit coupling a gap in r²SCAN+rVV10 is usually too narrow, so it needn't be nearer the real one than the gap without."], "values": {"formation_energy_eV_per_atom": -0.295, "energy_above_hull_meV_per_atom": 111, "cohesive_energy_eV_per_atom": 3.92, "band_gap_eV": 2.93, "gap_is_direct": true, "least_direct_gap_eV": 2.93, "density_g_per_cm3": 2.71, "volume_Å3_per_atom": 11.77, "magnetic_order": "none", "formation_energy_with_spin_orbit_eV_per_atom": -0.287, "band_gap_with_spin_orbit_eV": 2.18, "least_direct_gap_with_spin_orbit_eV": 2.18, "covalent_groups_of_non_metals_per_formula_unit": {"C4H10N": 2}, "dimensions_of_bonding": 2, "is_polar": false, "nearest_neighbours_Å": {"N–H": 1.03, "H–C": 1.09, "H–Br": 2.3, "Pb–Br": 3.0}, "neighbours": {"N": "3 H (2 at 1.03 and 1 at 1.04 Å) and 1 C at 1.49 Å", "H1, H2 and H3": "1 N at 1.03 to 1.04 Å, facing 1 Br at 2.30 to 2.46 Å (N–H···Br 149 to 178°)", "H4, H5, H6, H7, H8, H9 and H10": "1 C at 1.09 Å", "Pb": "6 Br (2 at 3.00, 2 at 3.01 and 2 at 3.02 Å) [PbBr₆ octahedron, angles 85 to 95°]", "C1": "1 H at 1.09 Å, 1 N at 1.49 Å and 2 C at 1.53 Å", "C2, C3 and C4": "2 H at 1.09 Å (109° apart) and 2 C at 1.53 to 1.55 Å (C–C–C 87 to 88°)", "Br1": "1 H at 2.46 Å (bonded to another atom) and 2 Pb at 3.01 and 3.02 Å (Pb–Br–Pb 146°)", "Br2": "1 H at 2.30 Å (bonded to another atom) and 1 Pb at 3.00 Å"}, "lowest_mixture_of_other_formulas": [{"formula": "CH4", "space_group": "I-43m", "share_of_atoms": 0.429, "formation_energy_eV_per_atom": -0.258, "structure_is_from": "the Materials Project"}, {"formula": "NH4Br", "space_group": "P-43m", "share_of_atoms": 0.343, "formation_energy_eV_per_atom": -0.6, "structure_is_from": "the Materials Project"}, {"formula": "C", "share_of_atoms": 0.143}, {"formula": "PbBr2", "space_group": "Pnma", "share_of_atoms": 0.086, "formation_energy_eV_per_atom": -1.055, "structure_is_from": "the Materials Project"}], "energy_above_that_mixture_meV_per_atom": 111}, "structure": {"cell": {"a": 13.141, "b": 7.849, "c": 8.458, "beta": 109.22}, "sites": [["N", "4e", 0.1955, 0.0199, 0.5238], ["H", "4e", 0.128, -0.0258, 0.5456], ["H", "4e", 0.1832, 0.48, 0.8968], ["H", "4e", 0.2063, 0.1459, 0.5632], ["H", "4e", 0.2696, 0.7178, 0.0856], ["H", "4e", 0.3222, 0.6376, 0.3872], ["H", "4e", 0.333, 0.0788, 0.8342], ["H", "4e", 0.399, 0.1004, 0.5615], ["H", "4e", 0.4203, 0.6058, -0.0079], ["H", "4e", 0.4812, 0.709, 0.2914], ["H", "4e", 0.4788, 0.5048, 0.6558], ["Pb", "2a", 0, 0, 0], ["C", "4e", 0.2914, 0.5844, 0.1137], ["C", "4e", 0.3445, 0.5529, 0.302], ["C", "4e", 0.3975, 0.536, 0.0866], ["C", "4e", 0.4544, 0.5766, 0.2742], ["Br", "4e", 0.0476, 0.6902, 0.2222], ["Br", "4e", 0.2358, 0.0766, 0.155]], "relaxed_in": "r²SCAN+rVV10", "before_relaxation": {"source": "a measured one from the Crystallography Open Database", "space_group": "P2_1/c", "cell": {"a": 13.278, "b": 7.946, "c": 8.47, "beta": 108.43}, "sites": [["N", "4e", 0.1954, 0.0224, 0.5309], ["H", "4e", 0.1441, 0.0024, 0.5787], ["H", "4e", 0.1705, 0.5043, 0.9209], ["H", "4e", 0.2137, 0.1332, 0.5423], ["H", "4e", 0.2748, 0.7031, 0.0879], ["H", "4e", 0.3261, 0.6389, 0.367], ["H", "4e", 0.3278, 0.0628, 0.8324], ["H", "4e", 0.3961, 0.0956, 0.5591], ["H", "4e", 0.4158, 0.5967, 0.0072], ["H", "4e", 0.4795, 0.6834, 0.2906], ["H", "4e", 0.4978, 0.5166, 0.6679], ["Pb", "2a", 0, 0, 0], ["C", "4e", 0.2891, 0.5808, 0.1127], ["C", "4e", 0.3414, 0.5506, 0.2952], ["C", "4e", 0.3937, 0.5252, 0.0861], ["C", "4e", 0.4496, 0.568, 0.2714], ["Br", "4e", 0.0432, 0.6945, 0.222], ["Br", "4e", 0.2311, 0.0744, 0.1525]]}}, "measured": ["Measured at 173 K: a = 13.278 Å, b = 7.946 Å, c = 8.470 Å and β = 108.43° (Billing and Lemmerer, CrystEngComm, 2009; COD 7200631). The relaxed volume is 2.8% smaller. In the measured cell, the relaxed fractional coordinates put every atom but H within 0.10 Å of its measured place, and every H within 0.37 Å. A measured place of H is often rough, above all where it was found with X-rays, which hardly see H and put it too near the atom that it is bonded to."], "notes_on_the_results": {"notes": ["DFT reaches this structure both by itself and after a learned potential has taken the relaxation's first steps. No distortion of lower symmetry was looked for, except any that an order of spins or orbitals brings, so the crystal may be unstable against one.", "Through its 6 Br, Pb shares corners with 4 Pb (Pb–Br–Pb 146°). That count leaves out N and C.", "The strongest bonds, judged by their lengths, form layers and separate C₄H₁₀N groups, and the shortest contact between those is H–H at 2.23 Å. That joins two of one kind of part, and not parts of different kinds. Between atoms other than H it is N–Br at 3.34 Å.", "No moments survive from a start with parallel spins.", "The band gap is direct, at the zone-boundary point k = (0.5, 0, 0). The conduction bands are as low at Γ, to within 0.01 eV. Here k is in the reciprocal axes of the conventional cell."]}, "run_times": {"relaxation_and_ground_state": ["The learned potential PET-MAD, first guess at the structure, which DFT may not use (70 atoms): 47 s on 4 vCPUs (AMD EPYC).", "r²SCAN+rVV10 single point, 3 runs (70 atoms, 12 k-points): from 10 s to 21 s (spin-polarised) on 16 vCPUs (AMD EPYC), summing to 44 s.", "r²SCAN+rVV10 relaxation, 3 runs (70 atoms): from 27 s (60 k-points, 2 steps) to 40 s (12 k-points, 11 steps) on 16 vCPUs (AMD EPYC), summing to 99 s.", "r²SCAN+rVV10 single point with band energies, 2 runs (70 atoms, 12 k-points): 29 s (bands at 22 k-points) and 45 s (bands at 59 k-points) on 16 vCPUs.", "r²SCAN+rVV10+SOC single point with band energies, 2 runs (70 atoms, 12 k-points): 39 s (bands at 13 k-points) and 39 s (with a search for the band edges over many further k-points) on 16 vCPUs (AMD EPYC).", "Together these used 82 vCPU-minutes."]}}